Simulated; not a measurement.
{"formula": "Ag(AsF6)F", "space_group": "Pnma", "property": "lattice thermal conductivity", "of": {"temperature_K": 600}, "method": {"name": "the phonons' Boltzmann equation by relaxation times, with three-phonon and isotope scattering but none by spins, and wave-like tunnelling between branches, on forces from r²SCAN", "program": "The DFT code and phono3py 4.13, with our own scripts for the force constants", "known_error": "In our tests near 300 K, some in PBEsol, crystals that were too anharmonic for this method or had imaginary modes came out at 0.3 to 4 times the measured value."}, "notes": ["The forces are those of the antiferromagnetic state that was calculated, at 0 K. Heat that the spins carry is left out, and so is their scattering of phonons. That scattering would lower the lattice's part, above all where the spins are disordered. In our test at 300 K, MnF₂, MnO and MnTe, and NiO and Fe₂O₃ with a U, came out at 0.7 to 1.4 times their measured conductivities, but Cr₂O₃ at 3.4 times.", "An element's sites are numbered in the order in which the structure lists them.", "Wavevectors q are in the reciprocal axes of the conventional cell.", "The remaining notes are on the crystal's structure and ground state.", "r²SCAN can choose the wrong magnetic order, or give one to a crystal that really has none."], "caution": "Some of these results are doubtful; see the notes after them.", "structure": {"cell": {"a": 7.645, "b": 7.052, "c": 9.775}, "sites": [["Ag", "4c", 0.1367, 0.25, 0.2425], ["As", "4c", 0.3053, 0.25, 0.5601], ["F", "4c", 0.0134, 0.25, 0.0164], ["F", "4c", 0.1035, 0.25, 0.6334], ["F", "4c", 0.3899, 0.25, 0.1839], ["F", "8d", 0.1215, 0.5747, 0.1718], ["F", "8d", 0.2397, 0.0771, 0.4412]], "relaxed_in": "r²SCAN", "starting_structure": "a measured one from the Crystallography Open Database"}, "values": {"conductivity_W_per_m_K": null}, "ground_state": {"method": "r²SCAN", "program": "dft", "energy_above_hull_meV_per_atom": 0, "magnetic_order": "antiferromagnetic"}, "notes_on_the_results": {"notes": ["The conductivity isn't settled, since the fitted force constants give imaginary phonons, among them one of 19i cm⁻¹ at q = (1/3, 0, 0) (in the Brillouin zone of Pnma), with 94% of its kinetic energy on F (31% on F2 and 25% on F4), so the crystal may be unstable at 0 K in this method, though the error from the fit or the k-points can be as large in a soft mode.", "With the imaginary modes simply left out, phono3py gives 0.66 W/(m K) at 600 K, as a mean over directions, with principal values from 0.50 to 0.98. That is by relaxation times and tunnelling, and without four-phonon scattering. It may be far off, and counts as no value. In our test in DFT, five real crystals with modes of up to 110i cm⁻¹ came out at 0.3 to 1.9 times their measured conductivities.", "Its harmonic spectrum, by frozen waves, leaves it unsettled whether any mode is imaginary. The lowest came out at 16i cm⁻¹ at Γ.", "The remaining notes are on the crystal's structure and ground state.", "Without a U, the gap in r²SCAN of a compound with moments on an open d shell can be several times too narrow."]}, "run_times": {"this_property": ["Drawing of randomly displaced supercells: 2 s on 4 vCPUs (AMD EPYC).", "r²SCAN single point, 44 runs (spin-polarised): from 38 s (108 atoms, 4 k-points) to 4.2 min (180 atoms, 9 k-points) on 16 vCPUs (AMD EPYC), summing to 67 min.", "PBEsol+U single point, 2 runs (36 atoms, 24 k-points, spin-polarised): 41 to 54 s each on 4 vCPUs (AMD EPYC).", "PBEsol+U search for the lowest filling of the orbitals (36 atoms, 4 k-points, spin-polarised, light settings): 30 s on 4 vCPUs (AMD EPYC).", "PBEsol+U relaxation, 3 runs (36 atoms, spin-polarised): from 32 s (24 k-points, 5 steps) to 50 s (24 k-points, 8 steps) on 16 vCPUs (AMD EPYC), summing to 2.1 min.", "PBEsol+U single point with band energies, 2 runs (36 atoms, 72 k-points, spin-polarised): 38 s (bands at 8 k-points) and 84 s (bands at 43 k-points) on 16 vCPUs (AMD EPYC).", "PBEsol+U DFPT permittivity and Born charges with their ground state (36 atoms, 36 k-points, 96-point k-mesh for the field's response in a reduced basis, spin-polarised): 13 min on 16 vCPUs (AMD EPYC).", "phono3py, harmonic phonons, after a fit of force constants to given forces (36 atoms, 125 q-points): 1.7 min on 16 vCPUs (Intel Xeon).", "phono3py, phonon Boltzmann transport by relaxation times with three-phonon scattering, after a fit of force constants to given forces (36 atoms, 125 q-points): 3.4 min on 16 vCPUs (Intel Xeon).", "Together these used 24 vCPU-hours."]}}